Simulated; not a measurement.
{"material": "IrO₂ on InP(110)", "family": "semiconductors under one contact", "design": {"semiconductor": "InP", "face": "(110)", "contact": "IrO2"}, "name": "IrO₂ on InP(110)", "semiconductor": "InP", "semiconductor_face": "(110)", "contact": "IrO2", "contact_structure": "rutile type", "contact_space_group": "P4_2/mnm", "spin": "none, so any magnetic order is left out", "terminating_element": null, "segregated_element": null, "method": "Periodic cells of alternating semiconductor and contact, each with two interfaces and its own orientation of the contact, which takes the strain. The learned potential PET-MAD chose each cell's endings and arrangement. Our DFT code then relaxed all but the semiconductor's middle in r²SCAN (PAW, 480 eV). A barrier joins r²SCAN's Fermi level to the bulk's HSE06 band edges through the electrostatic potential in that middle, with spin–orbit coupling in the valence edge. It and the interface energy are means of the cell's two interfaces. The interface energy is against the bulk semiconductor and the strained contact, whose strain energy is the learned potential's, at the chemical potentials given, which are in the middle of any range that is left free, and against the pure element for any added atoms. That with no reservoir has each cell at the potentials that favour it least, of those that the two crystals allow. A relaxation has settled once its forces are under 0.12 eV/Å and the next step promises under 0.03 eV, or once they are under 0.35 eV/Å and two steps have gained under 0.03 eV.", "check_against_measurements": {"summary": "The calculated electron barriers were compared with 84 published values, for cleanly laid metals and a few silicides on 16 semiconductors, and their difference between two semiconductors under one contact was 0.42 eV off (root mean square), or 0.38 eV without two partly finished cases. Diamond, SiC, GaN and ZnO were then set aside, as their barriers had been 0.6 to 1.2 eV off in separate checks of changing the contact, and on the other eleven it was 0.30 eV off, against 0.58 eV for predicting none, with barriers that were 0.16 eV too low on average, and nearly 0.4 eV on ZnS, ZnTe and CdTe. The difference between two contacts on one III–V crystal was worse than predicting none, and so was that between two nitrides or other such compounds on Si or Ge. On Ge, counting a later comparison, six of the seven contacts that were calculated under 0.35 eV measure 0.49 to 0.60. The ordered alloys, InAs, GaSb, AlSb, AlP, BP, BAs, BeTe, CdSe, the polar faces of CdS, compound contacts on any of these but Si and Ge, hole barriers, interface energies and the effect of changing the face are unchecked.", "properties": {"electron barrier": {"bar": "missed, with an error in a change of 0.42 eV, against a bar of 0.40 and 1.50 for predicting no change, once two partly finished cases are counted", "least_change_taken_as_resolved": "0.45 eV"}}, "failed": {"a barrier's change between two contacts on one III–V crystal": "an error in a change of 0.22 eV, against a bar of 0.40 and 0.17 for predicting no change", "a barrier's change between two nitrides or other such compounds on Si or Ge": "an error in a change of 0.36 eV, against a bar of 0.40 and 0.26 for predicting no change"}}, "notes": ["every interface is clean and at 0 K; the search lets the outer 3 to 4 Å of each crystal mix, which for a reactive metal can take up most or all of the contact, as that may be only 11 Å thick", "the search is short and can miss the lowest arrangement, and the barriers have no image lowering or band bending", "the k-mesh is shifted to leave out the zone's centre, so states at a band's very edge aren't sampled; a negative barrier means that the Fermi level lies in the band, and its size is rough", "VASP supplied the band edges' small steps from the k-mesh to the true extrema, and the spin–orbit shift"], "caution": "Some of these results are doubtful; see the notes after them.", "electron_barrier_eV": -0.32, "hole_barrier_eV": 1.66, "hse06_band_gap_eV": 1.34, "interface_energy_J_per_m2": -3.24, "interface_energy_with_no_reservoir_J_per_m2": -1.98, "values_are": "means over the cells", "cells_without_a_result": 0, "barrier_standard_error_eV": 0.33, "barrier_standard_error_is": "from the difference between a cell's two interfaces", "chemical_potentials_against_the_elements_eV": {"In": -0.38, "P": -0.38, "Ir": -1.42, "O": -0.71}, "cells": [{"contact_face": "(101)", "contact_strains_percent": [2.6, -2.5], "area_angstrom2": 98.6, "formula": "In51Ir32O83P52", "electron_barrier_eV": -0.27, "hole_barrier_eV": 1.6, "interface_energy_J_per_m2": -2.58, "rough_electron_barriers_at_the_semiconductors_upper_and_lower_faces_from_the_field_in_its_middle_eV": [0.14, -0.68], "k_mesh": [4, 2, 1], "largest_force_eV_per_angstrom": 0.04, "relaxation_settled": true, "thickest_mixed_layer_angstrom": 1.5, "contact_atoms": 115, "contact_atoms_over_3.6_angstrom_from_the_semiconductors": 54, "structure_from_the_learned_potential": {"lattice_angstrom": [[4.174, 5.904, 0.0], [-12.523, 5.904, 0.0], [-4.443, 1.29, 38.558]], "species": ["O", "O", "O", "O", "O", "O", "O", "O", "Ir", "Ir", "Ir", "Ir", "Ir", "Ir", "Ir", "Ir", "O", "O", "O", "O", "O", "O", "O", "O", "O", "O", "O", "O", "O", "P", "O", "P", "O", "P", "P", "In", "In", "In", "O", "O", "P", "In", "P", "P", "In", "P", "In", "In", "P", "In", "In", "In", "P", "P", "P", "In", "In", "In", "In", "In", "P", "P", "P", "P", "In", "In", "In", "In", "P", "P", "P", "P", "In", "In", "In", "In", "P", "P", "P", "P", "In", "In", "In", "In", "P", "P", "P", "P", "In", "In", "In", "In", "P", "P", "P", "P", "In", "In", "In", "In", "P", "P", "P", "P", "In", "In", "In", "In", "P", "P", "P", "P", "In", "In", "P", "P", "In", "P", "P", "In", "In", "In", "P", "In", "In", "P", "P", "P", "O", "O", "P", "In", "In", "In", "In", "P", "O", "P", "P", "O", "O", "O", "O", "O", "O", "O", "O", "O", "O", "O", "O", "O", "O", "O", "Ir", "Ir", "Ir", "Ir", "Ir", "Ir", "Ir", "Ir", "O", "O", "O", "O", "O", "O", "O", "O", "O", "O", "O", "O", "O", "O", "O", "O", "Ir", "Ir", "Ir", "Ir", "Ir", "Ir", "Ir", "Ir", "O", "O", "O", "O", "O", "O", "O", "O", "O", "O", "O", "O", "O", "O", "O", "O", "Ir", "Ir", "Ir", "Ir", "Ir", "Ir", "Ir", "Ir", "O", "O", "O", "O", "O", "O", "O", "O"], "cartesian_positions_angstrom": [[-2.457, 6.758, -15.135], [-8.698, 9.713, -15.145], [1.133, 3.472, -15.163], [-1.409, 2.36, -15.182], [-4.103, 1.997, -15.1], [-5.156, 6.35, -15.053], [-10.399, 5.036, -15.004], [-7.686, 5.149, -15.012], [-2.834, 3.332, -14.312], [2.368, 4.771, -14.331], [0.281, 1.924, -14.308], [-5.933, 4.786, -14.191], [-0.796, 6.321, -14.249], [-7.007, 9.318, -14.211], [-3.905, 7.652, -14.199], [-9.033, 6.2, -14.164], [-4.257, 4.216, -13.338], [-1.7, 4.745, -13.391], [-10.481, 7.337, -13.315], [1.002, 5.908, -13.317], [-7.71, 7.587, -13.268], [3.389, 6.347, -13.31], [-2.683, 9.097, -13.173], [-5.453, 8.409, -13.056], [-6.008, 5.883, -12.439], [-2.449, 2.384, -12.482], [-9.812, 9.659, -12.487], [-0.932, 7.311, -12.437], [-6.947, 10.317, -12.413], [-6.45, 7.335, -12.346], [0.359, 2.804, -12.379], [1.964, 6.779, -12.354], [-3.411, 7.104, -12.13], [-10.68, 8.405, -12.174], [-2.168, 8.096, -12.014], [-9.049, 4.884, -11.977], [-3.1, 4.992, -11.781], [-8.535, 11.11, -11.445], [-6.684, 7.687, -10.904], [-10.289, 7.809, -10.834], [-0.014, 4.604, -9.604], [-6.213, 3.048, -9.572], [-8.419, 4.375, -9.552], [-4.029, 4.418, -9.477], [-6.308, 8.864, -9.184], [-8.398, 10.307, -9.13], [1.922, 3.11, -9.06], [-1.902, 3.173, -8.936], [-2.059, 7.48, -7.433], [-0.077, 5.852, -7.365], [-8.353, 5.826, -7.368], [-4.095, 5.934, -7.321], [-6.26, 7.269, -7.268], [-2.133, 1.396, -7.245], [-10.404, 7.328, -7.241], [0.006, 0.08, -7.177], [-6.262, 8.855, -5.218], [-6.262, 2.952, -5.218], [-10.436, 8.855, -5.218], [-2.087, 2.952, -5.218], [-8.349, 4.428, -5.218], [-4.174, 4.428, -5.218], [-8.349, 10.331, -5.218], [0.0, 4.428, -5.218], [-8.349, 5.904, -3.131], [-4.174, 5.904, -3.131], [-12.524, 5.904, -3.131], [0.0, 5.904, -3.131], [-6.262, 7.38, -3.131], [-2.087, 7.38, -3.131], [-10.436, 7.38, -3.131], [-2.087, 1.476, -3.131], [-6.262, 8.855, -1.044], [-6.262, 2.952, -1.044], [-10.436, 8.855, -1.044], [-2.087, 2.952, -1.044], [-8.349, 4.428, -1.044], [-4.174, 4.428, -1.044], [-8.349, 10.331, -1.044], [0.0, 4.428, -1.044], [-8.349, 5.904, 1.044], [-4.174, 5.904, 1.044], [-12.524, 5.904, 1.044], [0.0, 5.904, 1.044], [-6.262, 7.38, 1.044], [-2.087, 7.38, 1.044], [-10.436, 7.38, 1.044], [-2.087, 1.476, 1.044], [-6.262, 8.855, 3.131], [-6.262, 2.952, 3.131], [-10.436, 8.855, 3.131], [-2.087, 2.952, 3.131], [-8.349, 4.428, 3.131], [-4.174, 4.428, 3.131], [-8.349, 10.331, 3.131], [0.0, 4.428, 3.131], [-8.349, 5.904, 5.218], [-4.174, 5.904, 5.218], [-12.524, 5.904, 5.218], [0.0, 5.904, 5.218], [-6.262, 7.38, 5.218], [-2.087, 7.38, 5.218], [-10.436, 7.38, 5.218], [-2.087, 1.476, 5.218], [2.066, 2.984, 7.258], [-6.256, 2.983, 7.256], [-2.057, 2.974, 7.269], [-6.304, 8.798, 7.319], [-8.345, 10.316, 7.304], [-8.401, 4.375, 7.306], [-4.153, 4.437, 7.34], [0.005, 4.477, 7.351], [-8.536, 5.879, 9.336], [-8.333, 11.803, 9.356], [-6.342, 7.169, 9.378], [-2.032, 1.508, 9.366], [-4.104, 5.957, 9.384], [-2.026, 7.416, 9.368], [-10.502, 7.451, 9.387], [0.06, 5.956, 9.441], [-6.274, 3.27, 11.153], [2.03, 3.193, 11.309], [-8.624, 4.192, 11.312], [-6.517, 8.505, 11.478], [-1.884, 2.959, 11.431], [-8.27, 10.297, 11.417], [-4.016, 4.444, 11.497], [-0.006, 4.656, 11.638], [-10.281, 7.923, 13.121], [-2.415, 8.759, 13.222], [-1.591, 1.451, 13.442], [-8.096, 11.523, 13.676], [-8.86, 4.254, 13.792], [-3.802, 5.284, 13.865], [0.56, 5.862, 13.995], [-6.76, 7.052, 14.179], [-4.387, 2.102, 14.422], [-10.126, 8.65, 14.446], [-1.737, 8.228, 14.461], [-5.192, 6.816, 14.425], [-8.883, 9.593, 14.538], [-10.471, 5.171, 14.605], [-7.444, 5.685, 14.584], [1.14, 3.566, 14.751], [-1.507, 2.335, 14.756], [-2.424, 6.868, 14.751], [-6.89, 8.017, 15.458], [-0.609, 5.032, 15.656], [-9.756, 7.678, 15.622], [-5.924, 3.413, 15.592], [-4.341, 9.206, 15.627], [0.282, 0.453, 15.721], [-3.385, 4.696, 15.769], [1.767, 6.053, 15.867], [-10.503, 5.958, 16.482], [-5.135, 7.566, 16.465], [-1.094, 1.471, 16.564], [-8.351, 8.976, 16.53], [-2.035, 5.979, 16.57], [-4.129, 3.014, 16.557], [-7.28, 4.644, 16.496], [1.017, 4.446, 16.65], [-7.006, 10.235, 17.296], [-8.683, 5.681, 17.28], [-5.921, 5.908, 17.264], [0.23, 2.776, 17.356], [-2.428, 2.599, 17.39], [-0.724, 7.26, 17.343], [-3.446, 7.092, 17.342], [2.762, 4.0, 17.467], [-10.462, 6.876, 18.283], [1.016, 5.347, 18.392], [-4.145, 3.966, 18.285], [-5.18, 8.446, 18.242], [-0.659, 0.723, 18.372], [-1.647, 5.197, 18.344], [-6.874, 3.8, 18.255], [-7.897, 8.178, 18.304], [2.787, 4.976, 19.196], [-2.409, 3.55, 19.13], [-3.446, 8.041, 19.075], [-8.69, 6.529, 19.088], [0.683, 2.017, 19.151], [-0.324, 6.507, 19.151], [-5.53, 5.097, 19.058], [-6.582, 9.482, 19.102], [2.015, 3.328, 19.97], [-3.157, 1.902, 19.932], [-4.205, 6.394, 19.877], [-9.442, 4.886, 19.893], [-0.674, 3.131, 19.964], [-1.702, 7.63, 19.909], [-6.924, 6.147, 19.899], [-7.977, 10.497, 19.994], [-8.686, 7.44, 20.873], [2.801, 5.942, 20.95], [-2.387, 4.535, 20.856], [-3.438, 8.986, 20.829], [-11.4, 7.152, 20.959], [0.106, 5.752, 20.948], [-5.108, 4.306, 20.85], [-6.145, 8.697, 20.883], [-7.98, 11.419, 21.782], [-0.654, 4.092, 21.712], [-1.698, 8.57, 21.658], [-6.922, 7.066, 21.682], [-10.082, 8.46, 21.747], [1.438, 7.065, 21.737], [-3.786, 5.604, 21.664], [-4.834, 10.003, 21.695], [-8.781, 9.764, 22.573], [-1.435, 2.477, 22.492], [-2.477, 6.922, 22.473], [-7.71, 5.437, 22.498], [1.06, 3.64, 22.591], [-4.152, 2.231, 22.514], [-5.18, 6.648, 22.536], [-10.412, 5.082, 22.618]]}, "structure_relaxed_in_r2scan": {"lattice_angstrom": [[4.174, 5.904, 0.0], [-12.523, 5.904, 0.0], [-4.528, 1.195, 38.575]], "species": ["O", "O", "O", "O", "O", "O", "O", "O", "Ir", "Ir", "Ir", "Ir", "Ir", "Ir", "Ir", "Ir", "O", "O", "O", "O", "O", "O", "O", "O", "O", "O", "O", "O", "O", "P", "O", "P", "O", "P", "P", "In", "In", "In", "O", "O", "P", "In", "P", "P", "In", "P", "In", "In", "P", "In", "In", "In", "P", "P", "P", "In", "In", "In", "In", "In", "P", "P", "P", "P", "In", "In", "In", "In", "P", "P", "P", "P", "In", "In", "In", "In", "P", "P", "P", "P", "In", "In", "In", "In", "P", "P", "P", "P", "In", "In", "In", "In", "P", "P", "P", "P", "In", "In", "In", "In", "P", "P", "P", "P", "In", "In", "In", "In", "P", "P", "P", "P", "In", "In", "P", "P", "In", "P", "P", "In", "In", "In", "P", "In", "In", "P", "P", "P", "O", "O", "P", "In", "In", "In", "In", "P", "O", "P", "P", "O", "O", "O", "O", "O", "O", "O", "O", "O", "O", "O", "O", "O", "O", "O", "Ir", "Ir", "Ir", "Ir", "Ir", "Ir", "Ir", "Ir", "O", "O", "O", "O", "O", "O", "O", "O", "O", "O", "O", "O", "O", "O", "O", "O", "Ir", "Ir", "Ir", "Ir", "Ir", "Ir", "Ir", "Ir", "O", "O", "O", "O", "O", "O", "O", "O", "O", "O", "O", "O", "O", "O", "O", "O", "Ir", "Ir", "Ir", "Ir", "Ir", "Ir", "Ir", "Ir", "O", "O", "O", "O", "O", "O", "O", "O"], "cartesian_positions_angstrom": [[-2.456, 6.779, -15.142], [-8.69, 9.739, -15.136], [1.172, 3.463, -15.154], [-1.409, 2.358, -15.161], [-4.103, 2.024, -15.089], [-5.145, 6.388, -15.062], [-10.392, 5.066, -15.014], [-7.659, 5.187, -15.038], [-2.826, 3.339, -14.3], [2.372, 4.787, -14.301], [0.281, 1.94, -14.296], [-5.916, 4.816, -14.198], [-0.792, 6.342, -14.236], [-6.995, 9.338, -14.217], [-3.902, 7.685, -14.214], [-9.022, 6.225, -14.177], [-4.25, 4.244, -13.34], [-1.656, 4.748, -13.371], [-10.474, 7.387, -13.326], [1.002, 5.94, -13.305], [-7.688, 7.613, -13.281], [3.371, 6.366, -13.295], [-2.662, 9.104, -13.199], [-5.448, 8.437, -13.06], [-5.986, 5.907, -12.439], [-2.469, 2.398, -12.46], [-9.849, 9.691, -12.445], [-0.927, 7.318, -12.413], [-6.972, 10.31, -12.386], [-6.439, 7.353, -12.366], [0.335, 2.799, -12.352], [1.963, 6.8, -12.351], [-3.417, 7.11, -12.173], [-10.7, 8.418, -12.174], [-2.178, 8.103, -12.05], [-9.082, 4.898, -12.005], [-3.067, 5.015, -11.816], [-8.539, 11.131, -11.444], [-6.675, 7.697, -10.919], [-10.316, 7.813, -10.83], [-0.036, 4.606, -9.624], [-6.224, 3.069, -9.6], [-8.43, 4.391, -9.537], [-4.037, 4.439, -9.504], [-6.29, 8.841, -9.203], [-8.384, 10.288, -9.128], [1.922, 3.125, -9.079], [-1.935, 3.14, -8.997], [-2.067, 7.485, -7.431], [-0.097, 5.837, -7.383], [-8.366, 5.819, -7.384], [-4.094, 5.922, -7.344], [-6.266, 7.266, -7.257], [-2.145, 1.393, -7.248], [-10.416, 7.341, -7.243], [-0.0, 0.076, -7.192], [-6.262, 8.855, -5.218], [-6.262, 2.952, -5.218], [-10.436, 8.855, -5.218], [-2.087, 2.952, -5.218], [-8.349, 4.428, -5.218], [-4.174, 4.428, -5.218], [-8.349, 10.331, -5.218], [0.0, 4.428, -5.218], [-8.349, 5.904, -3.131], [-4.174, 5.904, -3.131], [-12.524, 5.904, -3.131], [0.0, 5.904, -3.131], [-6.262, 7.38, -3.131], [-2.087, 7.38, -3.131], [-10.436, 7.38, -3.131], [-2.087, 1.476, -3.131], [-6.262, 8.855, -1.044], [-6.262, 2.952, -1.044], [-10.436, 8.855, -1.044], [-2.087, 2.952, -1.044], [-8.349, 4.428, -1.044], [-4.174, 4.428, -1.044], [-8.349, 10.331, -1.044], [0.0, 4.428, -1.044], [-8.349, 5.904, 1.044], [-4.174, 5.904, 1.044], [-12.524, 5.904, 1.044], [0.0, 5.904, 1.044], [-6.262, 7.38, 1.044], [-2.087, 7.38, 1.044], [-10.436, 7.38, 1.044], [-2.087, 1.476, 1.044], [-6.262, 8.855, 3.131], [-6.262, 2.952, 3.131], [-10.436, 8.855, 3.131], [-2.087, 2.952, 3.131], [-8.349, 4.428, 3.131], [-4.174, 4.428, 3.131], [-8.349, 10.331, 3.131], [0.0, 4.428, 3.131], [-8.349, 5.904, 5.218], [-4.174, 5.904, 5.218], [-12.524, 5.904, 5.218], [0.0, 5.904, 5.218], [-6.262, 7.38, 5.218], [-2.087, 7.38, 5.218], [-10.436, 7.38, 5.218], [-2.087, 1.476, 5.218], [2.108, 3.025, 7.261], [-6.191, 2.996, 7.286], [-2.023, 2.985, 7.294], [-6.17, 8.915, 7.278], [-8.288, 10.352, 7.288], [-8.27, 4.478, 7.271], [-4.094, 4.477, 7.348], [0.034, 4.508, 7.345], [-8.25, 6.08, 9.274], [-8.24, 11.837, 9.376], [-6.107, 7.446, 9.332], [-1.964, 1.526, 9.373], [-4.011, 6.039, 9.412], [-1.936, 7.499, 9.423], [-10.387, 7.478, 9.328], [0.114, 5.977, 9.482], [-6.271, 3.464, 11.17], [2.192, 3.166, 11.296], [-8.318, 4.805, 11.359], [-5.992, 8.874, 11.422], [-1.819, 2.954, 11.469], [-8.132, 10.31, 11.379], [-3.924, 4.484, 11.522], [0.104, 4.616, 11.639], [-10.283, 7.914, 13.137], [-2.336, 8.663, 13.2], [-1.576, 1.422, 13.477], [-8.088, 11.478, 13.674], [-9.199, 3.74, 13.883], [-3.871, 5.267, 13.894], [0.585, 5.811, 14.012], [-7.006, 6.712, 14.311], [-4.399, 2.031, 14.54], [-10.12, 8.608, 14.473], [-1.757, 8.151, 14.482], [-5.396, 6.46, 14.671], [-8.858, 9.518, 14.593], [-10.499, 5.13, 14.649], [-7.669, 5.342, 14.765], [1.159, 3.557, 14.763], [-1.474, 2.321, 14.776], [-2.466, 6.795, 14.756], [-7.031, 7.706, 15.654], [-0.627, 5.008, 15.671], [-9.814, 7.629, 15.664], [-6.007, 3.288, 15.65], [-4.46, 8.989, 15.778], [0.232, 0.41, 15.761], [-3.392, 4.59, 15.768], [1.739, 6.038, 15.881], [-10.567, 5.886, 16.516], [-5.252, 7.351, 16.582], [-1.124, 1.433, 16.598], [-8.394, 8.88, 16.578], [-2.083, 5.907, 16.589], [-4.189, 2.936, 16.581], [-7.406, 4.45, 16.583], [0.997, 4.41, 16.656], [-7.04, 10.132, 17.325], [-8.77, 5.551, 17.345], [-6.04, 5.709, 17.343], [0.213, 2.736, 17.368], [-2.474, 2.547, 17.405], [-0.795, 7.202, 17.391], [-3.524, 6.938, 17.417], [2.748, 4.001, 17.467], [-10.526, 6.798, 18.325], [0.983, 5.313, 18.407], [-4.212, 3.872, 18.322], [-5.264, 8.296, 18.323], [-0.708, 0.701, 18.408], [-1.694, 5.137, 18.373], [-6.962, 3.659, 18.362], [-7.979, 8.105, 18.354], [2.745, 4.937, 19.21], [-2.467, 3.485, 19.154], [-3.524, 7.904, 19.146], [-8.763, 6.439, 19.126], [0.637, 1.982, 19.165], [-0.378, 6.442, 19.178], [-5.621, 4.96, 19.125], [-6.644, 9.393, 19.143], [1.972, 3.279, 19.974], [-3.222, 1.833, 19.958], [-4.297, 6.265, 19.925], [-9.502, 4.788, 19.933], [-0.723, 3.09, 19.984], [-1.771, 7.522, 19.967], [-7.001, 6.047, 19.95], [-8.024, 10.452, 20.009], [-8.751, 7.368, 20.9], [2.748, 5.883, 20.966], [-2.456, 4.452, 20.89], [-3.517, 8.866, 20.887], [-11.456, 7.115, 20.965], [0.048, 5.694, 20.965], [-5.178, 4.207, 20.909], [-6.223, 8.623, 20.927], [-8.026, 11.367, 21.789], [-0.713, 4.029, 21.739], [-1.769, 8.47, 21.71], [-6.996, 6.98, 21.717], [-10.141, 8.412, 21.757], [1.379, 7.003, 21.758], [-3.86, 5.508, 21.708], [-4.902, 9.919, 21.728], [-8.834, 9.703, 22.586], [-1.464, 2.396, 22.517], [-2.544, 6.818, 22.516], [-7.769, 5.338, 22.515], [1.012, 3.602, 22.61], [-4.211, 2.167, 22.549], [-5.253, 6.568, 22.572], [-10.464, 5.03, 22.625]]}}, {"contact_face": "(100)", "contact_strains_percent": [-6.6, -7.0], "area_angstrom2": 49.3, "formula": "In26Ir24O60P26", "electron_barrier_eV": -0.38, "hole_barrier_eV": 1.71, "interface_energy_J_per_m2": -3.9, "rough_electron_barriers_at_the_semiconductors_upper_and_lower_faces_from_the_field_in_its_middle_eV": [0.15, -0.9], "k_mesh": [4, 4, 1], "largest_force_eV_per_angstrom": 0.094, "relaxation_settled": true, "thickest_mixed_layer_angstrom": 1.9, "contact_atoms": 84, "contact_atoms_over_3.6_angstrom_from_the_semiconductors": 52, "structure_from_the_learned_potential": {"lattice_angstrom": [[4.174, 5.904, 0.0], [-4.174, 5.904, 0.0], [1.958, -0.96, 43.352]], "species": ["O", "O", "O", "O", "O", "O", "O", "O", "Ir", "Ir", "Ir", "Ir", "O", "O", "O", "O", "O", "O", "O", "O", "P", "P", "In", "In", "O", "O", "P", "P", "In", "In", "P", "P", "In", "In", "In", "In", "P", "P", "In", "In", "P", "P", "In", "In", "P", "P", "In", "In", "P", "P", "In", "In", "P", "P", "In", "In", "P", "P", "In", "P", "P", "In", "In", "In", "P", "P", "In", "P", "P", "In", "O", "O", "In", "In", "P", "P", "O", "O", "O", "O", "O", "O", "O", "O", "Ir", "Ir", "Ir", "Ir", "O", "O", "O", "O", "O", "O", "O", "O", "Ir", "Ir", "Ir", "Ir", "O", "O", "O", "O", "O", "O", "O", "O", "Ir", "Ir", "Ir", "Ir", "O", "O", "O", "O", "O", "O", "O", "O", "Ir", "Ir", "Ir", "Ir", "O", "O", "O", "O", "O", "O", "O", "O", "Ir", "Ir", "Ir", "Ir"], "cartesian_positions_angstrom": [[-1.35, 6.52, -16.267], [2.824, 6.519, -16.266], [-1.341, 9.509, -16.259], [-1.341, 3.605, -16.259], [0.679, 2.108, -15.536], [0.679, 8.012, -15.536], [0.784, 5.06, -15.418], [-3.39, 5.06, -15.418], [-0.266, 6.528, -14.662], [-0.265, 0.625, -14.662], [-0.256, 3.592, -14.646], [-0.256, 9.496, -14.646], [-1.417, 2.107, -13.684], [-1.417, 8.012, -13.684], [-1.148, 5.065, -13.545], [3.026, 5.066, -13.545], [0.835, 6.72, -12.844], [-3.34, 6.72, -12.845], [0.852, 3.372, -12.767], [0.852, 9.276, -12.767], [-2.485, 7.99, -12.587], [1.69, 7.99, -12.586], [-0.098, 5.111, -11.77], [-0.098, 11.015, -11.77], [-1.904, 7.87, -11.177], [2.27, 7.87, -11.177], [0.012, 4.445, -9.38], [0.012, 10.349, -9.38], [2.099, 2.994, -9.306], [-2.076, 2.994, -9.305], [2.092, 7.364, -7.332], [-2.082, 7.364, -7.333], [0.004, 0.031, -7.236], [0.003, 5.935, -7.236], [-2.087, 8.855, -5.218], [-2.087, 2.952, -5.218], [0.0, 10.331, -5.218], [0.0, 4.428, -5.218], [-4.174, 5.904, -3.131], [0.0, 5.904, -3.131], [-2.087, 7.38, -3.131], [2.087, 7.38, -3.131], [-2.087, 8.855, -1.044], [-2.087, 2.952, -1.044], [0.0, 10.331, -1.044], [0.0, 4.428, -1.044], [-4.174, 5.904, 1.044], [0.0, 5.904, 1.044], [-2.087, 7.38, 1.044], [2.087, 7.38, 1.044], [-2.087, 8.855, 3.131], [-2.087, 2.952, 3.131], [0.0, 10.331, 3.131], [0.0, 4.428, 3.131], [-4.174, 5.904, 5.218], [0.0, 5.904, 5.218], [-2.087, 7.38, 5.218], [2.087, 7.38, 5.218], [2.086, 2.974, 7.272], [0.011, 10.328, 7.302], [-0.019, 4.417, 7.304], [2.078, 8.826, 7.336], [0.002, 0.027, 9.36], [-0.028, 5.906, 9.371], [-2.091, 7.397, 9.363], [2.071, 7.353, 9.438], [2.099, 3.229, 11.196], [0.173, 10.27, 11.388], [-0.152, 4.363, 11.438], [2.101, 8.526, 11.758], [2.144, 6.545, 12.653], [-1.931, 8.211, 13.146], [3.839, 5.615, 13.5], [0.366, 5.684, 13.528], [1.593, 8.694, 14.443], [1.601, 2.488, 14.5], [0.788, 3.796, 14.656], [0.694, 1.253, 14.741], [0.709, 7.419, 14.773], [0.738, 9.954, 14.824], [-1.001, 5.606, 15.274], [2.887, 5.565, 15.42], [-1.507, 2.679, 15.608], [-1.552, 8.48, 15.653], [-0.336, 4.124, 16.472], [-0.346, 7.059, 16.509], [-0.421, 1.14, 16.515], [-0.404, 10.027, 16.529], [0.687, 5.59, 17.273], [-3.542, 5.586, 17.282], [0.514, 2.618, 17.414], [0.52, 8.555, 17.44], [-1.467, 4.146, 18.075], [-1.484, 7.024, 18.098], [2.674, 7.048, 18.12], [2.662, 4.12, 18.121], [1.711, 5.585, 18.95], [1.722, 8.548, 18.944], [-2.462, 5.581, 18.934], [1.708, 2.619, 18.944], [0.748, 7.072, 19.786], [0.736, 10.016, 19.786], [0.734, 1.141, 19.785], [0.744, 4.099, 19.784], [2.81, 5.581, 20.565], [-1.326, 2.631, 20.535], [-1.346, 5.581, 20.542], [-1.338, 8.53, 20.536], [-0.37, 1.152, 21.388], [-0.364, 4.105, 21.383], [-0.365, 7.061, 21.382], [-0.373, 10.009, 21.386], [0.605, 5.583, 22.224], [0.61, 8.535, 22.221], [-3.575, 5.578, 22.227], [0.61, 2.627, 22.221], [2.696, 7.058, 22.99], [-1.483, 4.104, 22.982], [-1.479, 7.055, 22.984], [2.689, 4.102, 22.984], [1.718, 5.58, 23.822], [1.718, 8.532, 23.823], [-2.456, 5.579, 23.822], [1.718, 2.625, 23.823], [0.75, 7.055, 24.663], [0.731, 10.006, 24.651], [0.749, 1.149, 24.662], [0.732, 4.102, 24.651], [2.823, 5.578, 25.426], [-1.35, 2.626, 25.424], [-1.35, 5.579, 25.424], [-1.35, 8.528, 25.424], [-0.367, 1.152, 26.26], [-0.372, 4.103, 26.264], [-0.366, 7.056, 26.26], [-0.374, 10.006, 26.264]]}, "structure_relaxed_in_r2scan": {"lattice_angstrom": [[4.174, 5.904, 0.0], [-4.174, 5.904, 0.0], [1.967, -0.99, 43.434]], "species": ["O", "O", "O", "O", "O", "O", "O", "O", "Ir", "Ir", "Ir", "Ir", "O", "O", "O", "O", "O", "O", "O", "O", "P", "P", "In", "In", "O", "O", "P", "P", "In", "In", "P", "P", "In", "In", "In", "In", "P", "P", "In", "In", "P", "P", "In", "In", "P", "P", "In", "In", "P", "P", "In", "In", "P", "P", "In", "In", "P", "P", "In", "P", "P", "In", "In", "In", "P", "P", "In", "P", "P", "In", "O", "O", "In", "In", "P", "P", "O", "O", "O", "O", "O", "O", "O", "O", "Ir", "Ir", "Ir", "Ir", "O", "O", "O", "O", "O", "O", "O", "O", "Ir", "Ir", "Ir", "Ir", "O", "O", "O", "O", "O", "O", "O", "O", "Ir", "Ir", "Ir", "Ir", "O", "O", "O", "O", "O", "O", "O", "O", "Ir", "Ir", "Ir", "Ir", "O", "O", "O", "O", "O", "O", "O", "O", "Ir", "Ir", "Ir", "Ir"], "cartesian_positions_angstrom": [[-1.356, 6.559, -16.3], [2.819, 6.559, -16.3], [-1.354, 9.546, -16.289], [-1.353, 3.643, -16.289], [0.674, 2.15, -15.579], [0.674, 8.053, -15.579], [0.781, 5.101, -15.445], [-3.393, 5.102, -15.445], [-0.266, 6.577, -14.692], [-0.266, 0.674, -14.692], [-0.258, 3.626, -14.677], [-0.258, 9.53, -14.678], [-1.426, 2.15, -13.72], [-1.426, 8.054, -13.72], [-1.181, 5.107, -13.641], [2.994, 5.107, -13.642], [0.826, 6.766, -12.875], [-3.349, 6.766, -12.875], [0.834, 3.427, -12.809], [0.833, 9.331, -12.809], [-2.501, 8.044, -12.631], [1.673, 8.044, -12.631], [-0.201, 5.159, -11.813], [-0.202, 11.063, -11.813], [-1.919, 7.948, -11.218], [2.255, 7.948, -11.218], [0.042, 4.444, -9.39], [0.042, 10.348, -9.39], [2.127, 3.009, -9.298], [-2.048, 3.009, -9.298], [2.109, 7.358, -7.314], [-2.066, 7.358, -7.314], [0.021, 0.004, -7.279], [0.021, 5.908, -7.279], [-2.087, 8.855, -5.218], [-2.087, 2.952, -5.218], [0.0, 10.331, -5.218], [0.0, 4.428, -5.218], [-4.174, 5.904, -3.131], [0.0, 5.904, -3.131], [-2.087, 7.38, -3.131], [2.087, 7.38, -3.131], [-2.087, 8.855, -1.044], [-2.087, 2.952, -1.044], [0.0, 10.331, -1.044], [0.0, 4.428, -1.044], [-4.174, 5.904, 1.044], [0.0, 5.904, 1.044], [-2.087, 7.38, 1.044], [2.087, 7.38, 1.044], [-2.087, 8.855, 3.131], [-2.087, 2.952, 3.131], [0.0, 10.331, 3.131], [0.0, 4.428, 3.131], [-4.174, 5.904, 5.218], [0.0, 5.904, 5.218], [-2.087, 7.38, 5.218], [2.087, 7.38, 5.218], [2.085, 2.97, 7.291], [0.011, 10.331, 7.289], [-0.024, 4.418, 7.292], [2.076, 8.814, 7.355], [-0.004, 0.014, 9.367], [-0.027, 5.884, 9.389], [-2.093, 7.395, 9.364], [2.067, 7.349, 9.442], [2.097, 3.243, 11.208], [0.176, 10.268, 11.378], [-0.163, 4.353, 11.444], [2.093, 8.51, 11.799], [2.13, 6.484, 12.588], [-1.885, 8.229, 13.148], [3.828, 5.616, 13.511], [0.364, 5.684, 13.55], [1.612, 8.703, 14.448], [1.627, 2.496, 14.499], [0.822, 3.81, 14.638], [0.708, 1.268, 14.715], [0.742, 7.421, 14.759], [0.743, 9.958, 14.796], [-1.0, 5.614, 15.253], [2.89, 5.577, 15.412], [-1.492, 2.694, 15.605], [-1.535, 8.487, 15.654], [-0.317, 4.13, 16.454], [-0.327, 7.068, 16.49], [-0.406, 1.156, 16.488], [-0.395, 10.032, 16.51], [0.698, 5.598, 17.264], [-3.534, 5.596, 17.256], [0.509, 2.628, 17.421], [0.511, 8.561, 17.448], [-1.477, 4.151, 18.037], [-1.487, 7.028, 18.066], [2.68, 7.054, 18.092], [2.662, 4.126, 18.097], [1.706, 5.592, 18.937], [1.731, 8.553, 18.929], [-2.465, 5.588, 18.913], [1.712, 2.626, 18.93], [0.755, 7.081, 19.79], [0.749, 10.019, 19.788], [0.747, 1.151, 19.79], [0.748, 4.106, 19.788], [2.821, 5.587, 20.542], [-1.325, 2.638, 20.521], [-1.344, 5.587, 20.522], [-1.338, 8.537, 20.524], [-0.374, 1.158, 21.391], [-0.374, 4.112, 21.388], [-0.374, 7.065, 21.386], [-0.376, 10.014, 21.389], [0.598, 5.589, 22.241], [0.601, 8.539, 22.242], [-3.577, 5.585, 22.242], [0.6, 2.635, 22.243], [2.687, 7.064, 22.993], [-1.492, 4.111, 22.989], [-1.49, 7.062, 22.988], [2.683, 4.11, 22.99], [1.711, 5.587, 23.844], [1.712, 8.539, 23.847], [-2.463, 5.586, 23.844], [1.712, 2.634, 23.847], [0.748, 7.062, 24.701], [0.735, 10.015, 24.699], [0.748, 1.158, 24.702], [0.735, 4.11, 24.697], [2.833, 5.588, 25.443], [-1.342, 2.633, 25.446], [-1.341, 5.589, 25.442], [-1.342, 8.536, 25.446], [-0.371, 1.159, 26.3], [-0.384, 4.11, 26.307], [-0.371, 7.062, 26.3], [-0.385, 10.014, 26.307]]}}], "notes_on_the_results": {"notes": ["at electron barriers under 0.09 eV the Fermi level is inside r²SCAN's own conduction band, whose electrons may hold the barrier up", "in all of its cells the two crystals have mixed, so the interface isn't abrupt: the barrier there is that of the mixed layer found, and not of the contact's own crystal and face, and the interface energy includes the heat of that reaction, as far as this thin cell and short search let it go", "the search could add or remove atoms at the chemical potentials given, as if from a reservoir, and the interface energy includes what that gained; had the two crystals been their only source, with pure elements left over, the same cells would give −1.98 J/m², or less if those elements reacted in turn"]}, "run_times": ["structure search with the learned potential PET-MAD, 8 runs (119 to 247 atoms): 755 to 1,020 s each on 16 vCPUs (AMD EPYC, Intel Xeon).", "r²SCAN relaxation in our DFT code, 2 runs (136 to 218 atoms): 110 to 722 s each on 16 vCPUs (AMD EPYC, Intel Xeon).", "r²SCAN single point in our DFT code (218 atoms): 1,034 s on 16 vCPUs (AMD EPYC).", "r²SCAN single point in our DFT code (136 atoms): 182 s on 16 vCPUs (AMD EPYC)."]}